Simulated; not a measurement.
{"formula": "YB", "space_group": "Cmcm", "property": "phonon-limited electrical resistivity", "method": {"name": "Harmonic phonons and their coupling to the electrons by linear response in r²SCAN, without spin–orbit coupling, and then the Boltzmann equation, whose result our own script scales to the converged plasma energy", "program": "dft", "known_error": "In our tests it gave 0.35 to 1.6 times the measured resistivities of 37 compounds, and typically 0.85 times."}, "notes": ["The mesh of phonons stands for a supercell 13 Å wide. The electrons' smearing of 0.4 eV, with which the phonons were calculated, can hide a weak charge-density wave. For the sums over the Fermi surface, the phonons and their coupling were interpolated onto a much denser mesh.", "The resistivity that is given without an axis is the inverse of the conductivity's mean over directions, the mean free path is a mean too, and the plasma energy a root mean square.", "The mean free path isn't scaled to the converged plasma energy, and its convergence with the mesh for the Fermi surface wasn't checked. With an eighth of the points on the mesh for the Fermi surface, the resistivity comes out within 1%, and the wire's differs by under 1%. The full mesh's density of states is within 3% of the converged one. The phonons' own mesh wasn't refined. At q = (0, 1, 0), q = (0, 1, 0.5), q = (0.5, 0.5, 0) and q = (0.5, 0.5, 0.5) in the reciprocal axes of the cell that is given, where a distortion would double the primitive cell, the phonons are merely interpolated, so an instability there could be missed.", "In our tests on 20 superconductors, λ in r²SCAN was typically 1.5 times the value inferred from experiment."], "structure": {"cell": {"a": 3.553, "b": 12.916, "c": 3.187}, "sites": [["Y", "4c", 0, 0.1254, 0.25], ["B", "4c", 0, 0.477, 0.25]], "relaxed_in": "r²SCAN+rVV10", "starting_structure": "a calculated one from the Alexandria database"}, "values": {"resistivity_300K_microohm_cm": 22, "resistivity_by_axis_300K_microohm_cm": {"a": 36, "b": 28, "c": 14}, "resistivity_rise_300K_percent_per_K": 0.42, "resistivity_77K_microohm_cm": 2.7, "resistivity_of_8nm_wire_along_best_of_three_axes_300K_microohm_cm": 19, "current_weighted_mean_free_path_300K_nm": 6.0, "drude_lifetime_300K_fs": 11, "electronic_thermal_conductivity_by_wiedemann_franz_300K_W_per_m_K": 33, "plasma_energy_eV": 4.5, "plasma_energy_by_axis_eV": {"a": 3.6, "b": 4.0, "c": 5.8}, "root_mean_square_fermi_speed_1e6_m_per_s": 0.5, "states_of_both_spins_at_fermi_level_per_eV_per_atom": 0.59, "electron_phonon_coupling_lambda": 0.43, "transport_electron_phonon_coupling": 0.46, "phonon_energy_below_which_half_of_the_transport_coupling_lies_meV": 18, "phonon_energy_below_which_half_of_the_resistivity_at_77K_lies_meV": 16}, "ground_state": {"method": "r²SCAN+rVV10", "program": "dft", "energy_above_hull_meV_per_atom": 28, "magnetic_order": "none"}, "notes_on_the_results": {"notes": ["The values aren't for the structure given, but for the one to which it relaxes again in r²SCAN without dispersion forces, where its volume is 1.1% larger.", "In μΩ cm, the resistivity is 1207 times the transport coupling, λ_tr, over the square of the plasma energy in eV, times 0.86 for how fully 300 K excites the phonons, and times 0.96 for the rest: the current favours the states that scatter least, and the bands change within kT of the Fermi level. The rise with temperature and the value at 77 K are by Ziman's formula, which at 77 K lay 10 to 80% above the full Boltzmann equation in our tests.", "The wire is a square one along c, the best of three directions at right angles, whose walls scatter every electron diffusely. Wires in other directions may differ: in our two tests on cubic metals, they gave up to 7% more in NiAl, and about twice as much in ReO₃."]}, "run_times": {"this_property": ["r²SCAN single point (4 atoms, 128 k-points): 2 s on 4 vCPUs (Intel Xeon 6975P-C).", "r²SCAN relaxation, 2 runs (4 atoms): 9 s (512 k-points, 6 steps) and 51 s (2,750 k-points, 5 steps) on 4 vCPUs (Intel Xeon).", "r²SCAN DFPT electron–phonon coupling with its ground state, Boltzmann resistivity and Eliashberg equations (4 atoms, 540 k-points, 20-point q-mesh, 10,240-point fine k- and q-mesh): 57 min on 16 vCPUs (AMD EPYC).", "Together these used 15 vCPU-hours."]}}